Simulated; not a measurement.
{"formula": "BaMoF6", "space_group": "P-1", "property": "refractive index and optical absorption", "method": {"name": "r²SCAN+U by independent particles, moved to HSE06's gap, without excitons, local fields, phonons or spin–orbit coupling", "program": "dft", "known_error": "We have no test on magnets, and in our tests on 54 other crystals with direct gaps over 1.2 eV, it missed the refractive index measured below the gap by 3% on average."}, "notes": ["Those differ slightly, which adds to the error of any difference between the runs, and can by itself fail a check.", "In a magnet one shift for all transitions is crude, and those within an ion's own shell, which colour many such crystals, are missing.", "The onsets share the error of HSE06's gap. In our one test on a magnet of a 4d or 5d metal HSE06's gap was about 2 eV wider than the measured one, and in 44 magnetic insulators of 3d metals it missed by 0.7 eV on average.", "Coordinates of k are in the reciprocal axes of the conventional cell.", "The remaining notes are on the crystal's structure and ground state.", "The gap in r²SCAN+U may be too narrow, but a U on Mo or W can also open a gap in a crystal that is really a metal.", "r²SCAN+U can choose the wrong magnetic order, or give one to a crystal that really has none.", "With a U, an order of the d orbitals can distort a crystal far more than it really does."], "caution": "Some of these results are doubtful; see the notes after them.", "structure": {"cell": {"a": 4.779, "b": 4.976, "c": 5.019, "alpha": 96.97, "beta": 97.14, "gamma": 97.62}, "sites": [["Ba", "1a", 0, 0, 0], ["Mo", "1h", 0.5, 0.5, 0.5], ["F", "2i", 0.1662, 0.5687, 0.2698], ["F", "2i", 0.2682, 0.1707, 0.5674], ["F", "2i", 0.4355, 0.7395, 0.8339]], "relaxed_in": "r²SCAN+U (U = 2.7 eV on Mo)", "starting_structure": "a calculated one, made by putting other elements into a structure from the Materials Project or the Crystallography Open Database and relaxing it with the learned potential PET-OMat"}, "values": {"refractive_index_at_long_wavelengths": 1.64, "electronic_permittivity": 2.69, "refractive_index_at_589_nm": 1.66, "refractive_index_at_589_nm_by_polarisation": {"at 42° from c": 1.62, "at 37° from b": 1.67, "at 45° from a": 1.7}, "birefringence_at_long_wavelengths": 0.068, "birefringence_at_589_nm": 0.075, "abbe_number": null, "onset_of_direct_absorption_at_1_per_μm_eV": 5.14, "onset_above_band_gap_eV": 2.9, "onset_of_direct_absorption_at_10_per_μm_eV": 5.97, "direct_absorption_at_589_nm_per_μm": 0, "efficiency_of_an_ideal_solar_cell_0.5_μm_thick_by_direct_absorption_percent": 1.2}, "ground_state": {"method": "r²SCAN+U", "program": "dft", "energy_above_hull_meV_per_atom": 0, "magnetic_order": "ferromagnetic", "kind_of_order_is_decided_in_this_method": false}, "notes_on_the_results": {"notes": ["Every transition is moved up by 0.23 eV, which makes the least direct gap 2.29 eV, as in HSE06. The band gap in HSE06 is 2.24 eV, and without phonons nothing is absorbed between the two.", "The transition across r²SCAN+U's least direct gap, at the zone-boundary point k = (0.5, −0.5, 0), is forbidden or nearly so: its Kane energy 2|p|²/m is under 0.01 eV. No transition at that point up to 3.0 eV higher has a mean Kane energy of 1 eV.", "Direct absorption that is under 1 per μm, but can still matter in a thick piece, begins at the least direct gap of 2.29 eV.", "Some polarisation reaches 1 per μm at 2.40 eV, but from 2.44 to 5.12 eV none does, and only at 5.91 eV do they all. The first polarisation lies at 19° from b and the last at 38° from c, 80° apart. In between, the strongest absorption falls back to 0.00 per μm, at 2.75 eV.", "Up to 9 eV, the mean ε₂, smoothed, has peaks of 1.3 at 6.2 eV and 1.6 at 7.3 eV.", "The mean index rises by 0.0047 from 656 to 486 nm, for an Abbe number of 140.3, which doesn't count, since the crystal absorbs at or near those wavelengths.", "Sunlight (AM1.5G) offers 9.9 mA/cm² above the band gap of 2.24 eV, of which a film 500 nm thick on a mirror, with no reflection at its front, absorbs 0.7. With only the radiative loss of a perfect absorber with that gap, a film's efficiency would be 1.2%.", "A weaker band lies below the main absorption, and the onset at 1 per μm may be either's.", "The remaining notes are on the crystal's structure and ground state.", "The crystal's relaxation began in space group R-3m with 8 atoms in the primitive cell, and didn't keep that symmetry.", "The magnetic order is undecided, since the lowest states are too close to rank with confidence.", "The gap depends on the order: in r²SCAN+U and on the same k-points, another state, with opposed spins and no net moment, has a gap that is 0.09 eV wider."]}, "run_times": {"this_property": ["HSE06 single point with band energies (8 atoms, 60 k-points, bands at 6 k-points, spin-polarised): 43 s on 16 vCPUs (AMD EPYC).", "PBEsol+U single point, 2 runs (8 atoms, 3×3×3 k-mesh, spin-polarised): 5 to 8 s each on 4 vCPUs (AMD EPYC).", "PBEsol+U search for the lowest filling of the orbitals (8 atoms, 3×3×3 k-mesh, spin-polarised, light settings): 27 s on 4 vCPUs (AMD EPYC).", "HSE06 single point with band energies (8 atoms, 60 k-points, bands at 6 k-points, spin-polarised): 2.4 min on 16 vCPUs (AMD EPYC).", "r²SCAN+U single point with independent-particle optics, 2 runs (8 atoms, 360 k-points, spin-polarised): 31 s (1 k-point for the optics, 23 empty bands) and 5.2 min (36 empty bands) on 16 vCPUs (AMD EPYC).", "Together these used 2.4 vCPU-hours."]}}